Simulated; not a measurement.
{"formula": "Ca2W3O8", "space_group": "Cm", "property": "Seebeck coefficient against doping and temperature", "of": {"carriers": "electrons"}, "method": {"name": "Boltzmann equation at a constant relaxation time, on HSE06's bands with spin–orbit coupling, as our own script fitted them to its levels and r²SCAN's", "program": "The DFT code and BoltzTraP2 26.3.1", "known_error": "In our only tests with gaps over 1 eV in r²SCAN, on three oxides and TiCoSb, whose gaps reach 2.2 eV, it fell short of all 14 measured coefficients, typically by a third."}, "notes": ["BoltzTraP2 interpolated the bands from 333 k-points that symmetry leaves distinct, and misses further points near the edges by about 1 meV.", "Each mass is that of one parabolic band with as many electrons and the same conductivity or Seebeck coefficient.", "While one sign of carrier conducts, the coefficient depends on how the relaxation time changes with energy, and not on its length. The second set of values has scattering in proportion to the density of states, which in doped crystals missed measurements by more, nearly always falling short, and sometimes had the wrong sign.", "Doping only moves the Fermi level in the static crystal's bands, which is crude at 10²¹ per cm³. Phonon drag and polarons are left out, and whether the crystal can be so doped or so heated isn't calculated.", "The remaining notes are on the crystal's structure and ground state.", "A U works against bonds between atoms of Mo or W, and favours moments in their place. There are such bonds in this crystal, whose energy above the hull may therefore be much too high, unless the competing phases have them too.", "In our tests on oxides, the gap in r²SCAN with a U missed measured ones by 0.5 eV on average, and was about as often too wide as too narrow."], "caution": "Some of these results are doubtful; see the notes after them.", "structure": {"cell": {"a": 11.528, "b": 5.834, "c": 5.065, "beta": 105.64}, "sites": [["Ca", "2a", 0, 0, 0], ["Ca", "2a", 0.4416, 0, 0.3269], ["W", "2a", 0.714, 0, 0.0996], ["W", "4b", 0.2142, 0.2694, 0.6687], ["O", "2a", 0.1162, 0, 0.7185], ["O", "2a", 0.3082, 0, 0.5777], ["O", "2a", 0.5797, 0, 0.7378], ["O", "2a", 0.8195, 0, 0.5308], ["O", "4b", 0.117, 0.2771, 0.2647], ["O", "4b", 0.3333, 0.2698, 0.0352]], "relaxed_in": "r²SCAN+U (U = 3 eV on W)", "starting_structure": "a calculated one from the Open Quantum Materials Database"}, "values": {"net_doping_per_cm3": [1e+18, 1e+19, 1e+20, 1e+21], "seebeck_coefficient_microvolt_per_K": {"300 K": [-751, -552, -354, -159], "600 K": [-796, -597, -399, -197], "900 K": [-812, -614, -415, -212]}, "seebeck_coefficient_with_scattering_by_density_of_states_microvolt_per_K": {"300 K": [-739, -541, -346, -169], "600 K": [-813, -615, -417, -219], "900 K": [-831, -633, -434, -232]}, "seebeck_coefficient_by_axis_microvolt_per_K": {"best conducting": {"300 K": [-758, -559, -361, -164], "600 K": [-800, -602, -403, -201], "900 K": [-814, -616, -417, -214]}, "second": {"300 K": [-701, -503, -304, -102], "600 K": [-742, -543, -344, -142], "900 K": [-768, -570, -371, -173]}, "third": {"300 K": [-719, -521, -323, -130], "600 K": [-778, -580, -382, -184], "900 K": [-809, -610, -412, -210]}}, "conductivity_over_relaxation_time_1e18_per_ohm_m_s": {"300 K": [0.007, 0.07, 0.7, 6.8], "600 K": [0.0064, 0.064, 0.64, 6.2], "900 K": [0.0058, 0.058, 0.58, 5.7]}, "conductivity_over_relaxation_time_by_axis_1e18_per_ohm_m_s": {"best conducting": {"300 K": [0.018, 0.18, 1.8, 18], "600 K": [0.017, 0.17, 1.7, 17], "900 K": [0.016, 0.16, 1.6, 16]}, "second": {"300 K": [0.0019, 0.019, 0.19, 1.4], "600 K": [0.0011, 0.011, 0.11, 0.93], "900 K": [0.00082, 0.0082, 0.081, 0.71]}, "third": {"300 K": [0.00088, 0.0087, 0.086, 0.72], "600 K": [0.00064, 0.0064, 0.064, 0.58], "900 K": [0.00056, 0.0056, 0.056, 0.53]}}, "undoped_seebeck_coefficient_microvolt_per_K": {"900 K": -72}, "undoped_seebeck_coefficient_with_scattering_by_density_of_states_microvolt_per_K": {"900 K": -33}, "undoped_seebeck_coefficient_by_axis_microvolt_per_K": {"best conducting": {"900 K": -211}, "second": {"900 K": 789}, "third": {"900 K": -246}}, "undoped_conductivity_over_relaxation_time_1e18_per_ohm_m_s": {"900 K": 7.2e-05}, "undoped_conductivity_over_relaxation_time_by_axis_1e18_per_ohm_m_s": {"best conducting": {"900 K": 0.00018}, "second": {"900 K": 3e-05}, "third": {"900 K": 6.1e-06}}, "undoped_carriers_of_each_sign_per_cm3": {"900 K": 6400000000000000.0}, "fermi_level_above_the_conduction_band_bottom_eV": {"300 K": [-0.17, -0.11, -0.05, 0.03], "600 K": [-0.38, -0.26, -0.14, -0.01], "900 K": [-0.6, -0.42, -0.24, -0.05]}, "conductivity_mass_in_electron_masses": {"300 K": [4.0, 4.0, 4.0, 4.2], "600 K": [4.4, 4.4, 4.4, 4.5], "900 K": [4.8, 4.8, 4.8, 5.0]}, "seebeck_mass_in_electron_masses": {"300 K": [7.3, 7.3, 7.3, 6.6], "600 K": [5.2, 5.2, 5.1, 4.7], "900 K": [3.9, 3.9, 3.9, 3.6]}, "highest_power_factor_over_relaxation_time_1e10_W_per_m_K2_s": {"300 K": 17, "600 K": 24, "900 K": 26}, "doping_at_that_power_factor_per_cm3": {"300 K": 8e+20, "600 K": 1e+21, "900 K": 1e+21}, "seebeck_coefficient_at_that_power_factor_microvolt_per_K": {"300 K": -175, "600 K": -197, "900 K": -212}, "gap_of_these_bands_eV": 1.96}, "ground_state": {"method": "r²SCAN+U", "program": "dft", "energy_above_hull_meV_per_atom": 170, "magnetic_order": "none"}, "notes_on_the_results": {"notes": ["The bands are r²SCAN's, corrected by a fit to HSE06's own levels at 42 k-points. Near the edges the fit misses a point that is left out of it by about 4 meV, on average.", "The bands have a gap of 1.96 eV, against a gap of 1.18 eV in r²SCAN with spin–orbit coupling.", "Within 0.3 eV of their bottom, the conduction bands have minima at a point near k = (0.08, 0.47, 0.31) (one valley, in one spin–orbit branch) and at the zone-boundary point k = (0.5, 0.5, −0.5) (one valley, in one spin–orbit branch, 0.03 eV higher). Here k is in the reciprocal axes of the conventional cell. Valleys with a barrier of under 15 meV between them count as one. Where the coupling parts the spins, a valley that is named for a point may lie beside it.", "The undoped values hang on the gap, and the coefficient above all on the assumption that electrons and holes have the same relaxation time. At 900 K they hold only for a perfect crystal, since a real one's defects can outnumber so few carriers. At 900 K the coefficient can be tens of μV/K off, since the sums count no state over 18 kT from the Fermi level. At 300 and 600 K the gap is too wide for the sums to give them.", "The values without an axis are for grains of all orientations side by side. In so low a symmetry the axes are the conductivity's principal ones, which are found anew at each doping and temperature. It can conduct under 5% as well along the second and along the third as it does at best, so the coefficient there is of little use.", "The highest power factor is sought among the dopings of 10¹⁷ to 10²¹ per cm³ that give the coefficient the carriers' own sign, and leave the Fermi level within 0.5 eV of the gap. At 600 and 900 K it is still rising at one of those limits.", "The remaining notes are on the crystal's structure and ground state.", "The lowest calculated mixture of competing phases rests on the fitted energy of W, with which that metal's compounds are usually off by 0.1 eV for each of its atoms, and seldom by over 0.3. Alloys and other metal-rich compounds of W are left out in r²SCAN+U, and one of them might lower the mixture."]}, "run_times": {"this_property": ["r²SCAN single point, 2 runs (13 atoms): 11 s (60 k-points) and 22 s (256 k-points) on 4 vCPUs (AMD EPYC).", "r²SCAN single point with band energies (13 atoms, 60 k-points, bands at 118 k-points): 13 s on 16 vCPUs (AMD EPYC).", "r²SCAN single point with band energies (13 atoms, 60 k-points, bands at 84 k-points): 24 s on 4 vCPUs (AMD EPYC).", "r²SCAN+SOC single point with band energies, 5 runs (13 atoms, 60 k-points): from 21 s (bands at 78 k-points) to 88 s (bands at 100 k-points) on 16 vCPUs, summing to 4.1 min.", "Gaussian-process model of a hybrid's correction to the bands, 3 runs: 2 to 3 s each on 4 vCPUs, summing to 7 s.", "HSE06+SOC single point with band energies, 2 runs (13 atoms, 30 k-points, light settings): 2.3 min (bands at 18 k-points) and 2.8 min (bands at 12 k-points) on 16 vCPUs (Intel Xeon).", "BoltzTraP2, band interpolation and Boltzmann transport (13 atoms, 12 bands, 333 irreducible k-points): 6 s on 4 vCPUs (Intel Xeon).", "BoltzTraP2, band interpolation and search for valleys (13 atoms, 12 bands, 333 irreducible k-points): 3 s on 4 vCPUs (Intel Xeon).", "Together these used 2.6 vCPU-hours."]}}